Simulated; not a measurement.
{"formula": "MgAs2O6", "space_group": "P-31m", "property": "infrared spectrum", "method": {"name": "r²SCAN, from the harmonic vibrations at Γ and the Born charges", "program": "dft", "known_error": "In our tests of r²SCAN on 200 measured infrared and Raman lines of 41 crystals, half of the frequencies were within 1.6% and nine in ten within 7%, soft ones worst, but no intensity was compared with a measurement."}, "notes": ["By symmetry, the optical modes are 2A1g + 4Eg, seen in Raman spectra alone; 3A2u + 4Eu, seen in infrared spectra alone; and A1u + 2A2g, seen in neither.", "Only a few kinds of bond are examined in naming a mode's motion, so it may also stretch others.", "The lines are at their harmonic, transverse frequencies. Stability away from Γ wasn't calculated. Intensities are areas, averaged over directions and for a mole of the formula as it's written. A relative one has the largest as 100, and is null where symmetry forbids the line. Brackets give the direction of the field that is absorbed. Only the main shares of the kinetic energy are given.", "The remaining notes are on the crystal's structure and ground state.", "The gap in r²SCAN is typically 20 to 30% too narrow, by our tests."], "caution": "The crystal's structure or ground state is in some doubt; see the notes after the results.", "values": {"infrared_active_lines": 7, "strongest_line_cm-1": 552, "its_intensity_km_per_mol": 2512, "total_intensity_km_per_mol": 6066, "highest_polar_longitudinal_frequency_cm-1": 793, "lines": [{"frequency_cm-1": 196, "symmetry": "A2g", "relative_intensity": null, "raman_active": false, "kinetic_energy": "As 96%"}, {"frequency_cm-1": 264, "symmetry": "Eu (⊥ c)", "relative_intensity": 12, "raman_active": false, "kinetic_energy": "Mg 91%"}, {"frequency_cm-1": 266, "symmetry": "A2u (∥ c)", "relative_intensity": 16, "raman_active": false, "kinetic_energy": "Mg 71%, O 28%"}, {"frequency_cm-1": 328, "symmetry": "Eg", "relative_intensity": null, "raman_active": true, "kinetic_energy": "O 96%"}, {"frequency_cm-1": 368, "symmetry": "A2u (∥ c)", "relative_intensity": 2, "raman_active": false, "kinetic_energy": "O 75%, Mg 19%"}, {"frequency_cm-1": 377, "symmetry": "Eu (⊥ c)", "relative_intensity": 78, "raman_active": false, "kinetic_energy": "O 78%, As 22%"}, {"frequency_cm-1": 423, "symmetry": "Eg", "relative_intensity": null, "raman_active": true, "kinetic_energy": "As 90%"}, {"frequency_cm-1": 453, "symmetry": "A1g", "relative_intensity": null, "raman_active": true, "kinetic_energy": "O 100%"}, {"frequency_cm-1": 550, "symmetry": "Eg", "relative_intensity": null, "raman_active": true, "kinetic_energy": "O 97%", "motion": "stretches As–O"}, {"frequency_cm-1": 552, "symmetry": "Eu (⊥ c)", "relative_intensity": 100, "raman_active": false, "kinetic_energy": "O 84%, As 15%", "motion": "stretches As–O"}, {"frequency_cm-1": 626, "symmetry": "Eu (⊥ c)", "relative_intensity": 0, "raman_active": false, "kinetic_energy": "O 100%", "motion": "stretches As–O"}, {"frequency_cm-1": 630, "symmetry": "A2g", "relative_intensity": null, "raman_active": false, "kinetic_energy": "O 96%", "motion": "stretches As–O"}, {"frequency_cm-1": 661, "symmetry": "A2u (∥ c)", "relative_intensity": 34, "raman_active": false, "kinetic_energy": "O 61%, As 38%", "motion": "stretches As–O"}, {"frequency_cm-1": 709, "symmetry": "A1u", "relative_intensity": null, "raman_active": false, "kinetic_energy": "O 100%", "motion": "stretches As–O"}, {"frequency_cm-1": 741, "symmetry": "A1g", "relative_intensity": null, "raman_active": true, "kinetic_energy": "O 100%", "motion": "stretches As–O"}, {"frequency_cm-1": 753, "symmetry": "Eg", "relative_intensity": null, "raman_active": true, "kinetic_energy": "O 97%", "motion": "stretches As–O"}]}, "structure": {"cell": {"a": 4.772, "c": 4.546}, "sites": [["Mg", "1a", 0, 0, 0], ["As", "2d", "1/3", "2/3", 0.5], ["O", "6k", 0.3631, 0, 0.2774]], "relaxed_in": "r²SCAN", "starting_structure": "a calculated one, made by putting other elements into a structure from the Materials Project or the Crystallography Open Database and relaxing it with the learned potential PET-OMat"}, "ground_state": {"method": "r²SCAN", "program": "dft", "energy_above_hull_meV_per_atom": 0, "magnetic_order": "none"}, "notes_on_the_results": {"notes": ["The Born charges, as means over directions and each element's atoms, are 2.41 for Mg, 4.24 for As and −1.81 for O. A line's dipole needn't follow from the mean Born charges, since their principal values run from 2.88 to 4.92 for As and from −2.41 to −1.18 for O.", "The remaining notes are on the crystal's structure and ground state.", "Learned potentials relaxed some other structures of this formula and put them higher, and DFT didn't calculate them, so one may still be lower."]}, "run_times": {"this_property": ["r²SCAN DFPT Γ-point phonons, permittivity and Born charges with their ground state (9 atoms, 5×5×5 k-mesh, further k-points of its own for the field's response): 14 s on 16 vCPUs (AMD EPYC)."]}}